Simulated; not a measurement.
{"formula": "Cs2CuCdBr6", "space_group": "I4/mmm", "property": "refractive index and optical absorption", "method": {"name": "r²SCAN+rVV10 by independent particles, moved to HSE06's gap, without excitons, local fields, phonons or spin–orbit coupling", "program": "dft", "known_error": "We have no test on magnets, and in our tests on 54 other crystals with direct gaps over 1.2 eV, it missed the refractive index measured below the gap by 3% on average."}, "notes": ["The onsets share the error of HSE06's gap. In our tests on 44 magnetic insulators of 3d metals, HSE06 missed the measured gap, mostly an edge of absorption, by 0.7 eV on average, and was usually too wide.", "The remaining notes are on the crystal's structure and ground state.", "Without a U, the gap in r²SCAN+rVV10 of a compound with moments on an open d shell can be several times too narrow.", "r²SCAN+rVV10 can choose the wrong magnetic order, or give one to a crystal that really has none."], "caution": "Some of these results are doubtful; see the notes after them.", "structure": {"cell": {"a": 7.518, "c": 11.116}, "sites": [["Cs", "4d", 0, 0.5, 0.25], ["Cu", "2a", 0, 0, 0], ["Cd", "2b", 0, 0, 0.5], ["Br", "4e", 0, 0, 0.2673], ["Br", "8h", 0.2303, 0.2303, 0]], "relaxed_in": "r²SCAN+rVV10", "starting_structure": "a calculated one from the Alexandria database"}, "values": {"refractive_index_at_long_wavelengths": 2.13, "electronic_permittivity": 4.55, "refractive_index_at_589_nm": 3.05, "refractive_index_at_589_nm_by_polarisation": {"across c": 3.43, "along c": 2.31}, "birefringence_at_long_wavelengths": 0.221, "birefringence_at_589_nm": 1.429, "abbe_number": null, "onset_of_direct_absorption_at_1_per_μm_eV": 1.81, "onset_above_band_gap_eV": 0.2, "onset_of_direct_absorption_at_10_per_μm_eV": 1.89, "direct_absorption_at_589_nm_per_μm": 5.2, "efficiency_of_an_ideal_solar_cell_0.5_μm_thick_by_direct_absorption_percent": 21.2}, "ground_state": {"method": "r²SCAN+rVV10", "program": "dft", "energy_above_hull_meV_per_atom": 27, "magnetic_order": "antiferromagnetic"}, "notes_on_the_results": {"notes": ["Every transition is moved up by 1.08 eV, which makes the least direct gap 1.81 eV, as in HSE06. The band gap in HSE06 is 1.61 eV, and without phonons nothing is absorbed between the two.", "The transition across r²SCAN+rVV10's least direct gap is weak: its Kane energy 2|p|²/m is 0.02 eV, as a mean over polarisations (0.03 across c and 0.00 along c). No transition at that point up to 3.0 eV higher has a mean Kane energy of 1 eV. But absorption is strong just above that gap, so the transition across the least direct gap doesn't describe the edge.", "Up to 9 eV, the mean ε₂, smoothed by 0.1 eV, has 5 peaks, of which the lowest in energy and the most prominent are 5.6 at 2.4 eV, 1.6 at 4.1 eV, 1.6 at 4.9 eV and 5.0 at 8.8 eV.", "Light of 589 nm lies above the direct gap, so the index there is the real part of a complex one, which we haven't tested and which can change fast with the wavelength. The mean index doesn't rise from 656 nm to 486, where it is 2.58 and 1.85, so it has no Abbe number.", "The mean indices, the absorption, its onsets and the efficiency are from n and k averaged over the three principal polarisations, whose permittivities are the eigenvalues of the complex tensor. The electronic permittivity is the mean of those eigenvalues in the static limit, and so needn't be the mean index squared. At 589 nm the three polarisations have indices of 2.31, 3.10 and 3.74, and coefficients 4πk/λ of 0.37, 3.2 and 12 per μm. The calculated state has less symmetry than the space group, so the principal polarisations aren't those that the space group singles out, and this spectrum is that of one domain. A figure across c is from ε averaged over that plane. Where the polarisations differ much, a real film or powder can be far from their mean, depending on its grains' size and orientation.", "Sunlight (AM1.5G) offers 25.1 mA/cm² above the band gap of 1.61 eV, of which a film 500 nm thick on a mirror, with no reflection at its front, absorbs 17.6 by direct transitions. With only the radiative loss of a perfect absorber with that gap, a film's efficiency would be 21.2%. That is as uncertain as the absorption near the edge.", "The shift exceeds the gap that it corrects, so the strength of the absorption near the edge is uncertain. Where that absorption is strong, the index is uncertain too, even at long wavelengths. In a magnet one shift for all transitions is crude, and those within an ion's own shell, which colour many such crystals, are missing.", "The order of its spins splits polarisations that the given structure makes alike, so the spread of the onsets is unsure, and the birefringence may owe something to that order."]}, "run_times": {"this_property": ["HSE06 single point with band energies (20 atoms, 16 k-points, bands at 7 k-points, spin-polarised): 47 s on 32 vCPUs (Intel Xeon).", "r²SCAN+rVV10 single point with independent-particle optics (20 atoms, 64 k-points, 208 bands, k·p interpolation between the k-points, spin-polarised): 2.0 min on 16 vCPUs (Intel Xeon).", "r²SCAN+rVV10 single point with independent-particle optics (20 atoms, 64 k-points, 1 k-point for the optics, 33 empty bands, spin-polarised): 56 s on 16 vCPUs (Intel Xeon).", "Together these used 72 vCPU-minutes."]}}